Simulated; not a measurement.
{"formula": "La4Bi3", "space_group": "I-43d", "property": "magnetic moments under pressure", "method": {"name": "r²SCAN+rVV10, from cells of slightly less and more volume with the shape and atoms relaxed, at 0 K", "program": "dft", "known_error": "In our tests of r²SCAN on three strongly magnetic metals, the net moment's fall with pressure was within 12% of the measured one in two of them, but three times too small in YFe₂, and in 29 crystals whose d ln m/d ln V was 1 or more, another meta-GGA found no magnetic order in half, and typically differed by a factor of two in the rest."}, "notes": ["The values leave out spin–orbit coupling."], "caution": "The crystal's structure or ground state is in some doubt; see the notes after the results.", "structure": {"cell": {"a": 9.86}, "sites": [["La", "16c", 0.0707, 0.0707, 0.0707], ["Bi", "12a", 0.375, 0, 0.25]], "relaxed_in": "r²SCAN+rVV10", "starting_structure": "a calculated one from the Materials Project"}, "values": {"log_moment_slope_with_log_volume": 2.72, "hydrostatic_bulk_modulus_GPa": 52.3}, "ground_state": {"method": "r²SCAN+rVV10", "program": "dft", "energy_above_hull_meV_per_atom": 16, "magnetic_order": "ferromagnetic"}, "notes_on_the_results": {"notes": ["With 2% less and more volume (steps of 0.02 in ln V), and the shape and atoms relaxed, in the same magnetic order, the pressure changes by +1.08 and −1.01 GPa, which is a bulk modulus of 52.3 GPa.", "The integral of the spin density's size, which is 0.40 μB per atom, changes by −6.44% when squeezed and by +4.43% when stretched, so d ln m/d ln V is 2.72. The net moment changes by −0.156 and +0.103 μB per formula unit.", "The remaining notes are on the crystal's structure and ground state.", "DFT often gives a metal weak moments that the real one lacks, so this one's may not be real."]}, "run_times": {"this_property": ["r²SCAN+rVV10 relaxation in a fixed cell, 3 runs (14 atoms, 6×6×6 k-mesh, spin-polarised): from 41 s (1 step) to 76 s (3 steps) on 16 vCPUs (AMD EPYC), summing to 2.9 min."]}}